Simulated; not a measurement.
{"formula": "BaAgSF", "space_group": "P4/nmm", "property": "refractive index and optical absorption", "method": {"name": "r²SCAN by independent particles, moved to HSE06's gap, without excitons, local fields, phonons or spin–orbit coupling", "program": "dft", "known_error": "In our tests on 54 crystals with direct gaps over 1.2 eV, it missed the refractive index measured below the gap by 3% on average, while Abbe numbers were about a quarter too high, and absorption near the edge was often only half the measured."}, "notes": ["The onsets share the error of HSE06's gap. In our tests on 80 compounds of Cu or Ag, HSE06 missed the measured gap by 0.35 eV on average, and was usually too narrow.", "The remaining notes are on the crystal's structure and ground state.", "r²SCAN puts Cu's and Ag's filled d levels too high, so such a compound's gap is typically 0.6 to 1.1 eV too narrow, and can close."], "structure": {"origin_choice": 2, "cell": {"a": 4.245, "c": 9.367}, "sites": [["Ag", "2a", 0.75, 0.25, 0], ["Ba", "2c", 0.25, 0.25, 0.3339], ["S", "2c", 0.25, 0.25, 0.8238], ["F", "2b", 0.75, 0.25, 0.5]], "relaxed_in": "r²SCAN", "starting_structure": "a calculated one from the Materials Project"}, "values": {"refractive_index_at_long_wavelengths": 2.19, "electronic_permittivity": 4.79, "refractive_index_at_589_nm": 2.31, "refractive_index_at_589_nm_by_polarisation": {"across c": 2.33, "along c": 2.27}, "birefringence_at_long_wavelengths": 0.035, "birefringence_at_589_nm": 0.061, "abbe_number": null, "onset_of_direct_absorption_at_1_per_μm_eV": 2.56, "onset_above_band_gap_eV": 0.04, "onset_of_direct_absorption_at_10_per_μm_eV": 3.84, "direct_absorption_at_589_nm_per_μm": 0, "efficiency_of_an_ideal_solar_cell_0.5_μm_thick_by_direct_absorption_percent": 10.8}, "ground_state": {"method": "r²SCAN", "program": "dft", "energy_above_hull_meV_per_atom": 0, "magnetic_order": "none"}, "notes_on_the_results": {"notes": ["Every transition is moved up by 0.62 eV, which makes the least direct gap 2.52 eV, as in HSE06. That is also its band gap.", "The transition across r²SCAN's least direct gap, at Γ, is allowed: its Kane energy 2|p|²/m is 1.6 eV, as a mean over polarisations (2.4 across c and 0.00 along c). That is summed over the 2 transitions within about 0.03 eV of the lowest.", "Some polarisation reaches 1 per μm at 2.54 eV, and at 3.30 eV all of them do, a spread of 0.76 eV. By axis, it is first reached at 2.54 eV across c and 3.30 eV along c.", "Up to 10 eV, the mean ε₂, smoothed, has peaks of 6.2 at 5.8 eV, 6.3 at 6.8 eV and 6.8 at 7.7 eV.", "The mean index rises by 0.1617 from 656 to 486 nm, for an Abbe number of 8.1, which doesn't count, since the crystal absorbs at or near those wavelengths.", "Sunlight (AM1.5G) offers 5.9 mA/cm² above the band gap of 2.52 eV, of which a film 500 nm thick on a mirror, with no reflection at its front, absorbs 5.3. With only the radiative loss of a perfect absorber with that gap, a film's efficiency would be 10.8%."]}, "run_times": {"this_property": ["HSE06 single point (8 atoms, 64 k-points): 18 s on 16 vCPUs (AMD EPYC).", "r²SCAN single point with independent-particle optics, 2 runs (8 atoms, 100 k-points): 4 s (1 k-point for the optics, 24 empty bands) and 59 s (43 empty bands) on 4 vCPUs (AMD EPYC).", "Together these used 9.0 vCPU-minutes."]}}